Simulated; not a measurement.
{"formula": "InVCl2F", "space_group": "P4/mmm", "property": "magnetic ordering temperature, exchange couplings and magnons", "method": {"name": "r²SCAN+U (U = 1 eV on V) fit to collinear orders' energies, with a classical Monte Carlo", "program": "The DFT code and UppASD 6.0.2", "known_error": "On oxides and fluorides with a U it was mostly too low, and came within a quarter of the measured ordering temperature for 7 of 9 in our first test but only 1 of 11 in a second, where it gave 0.1 to 2 times the measured one, and it was far too high for a ferromagnetic iodide."}, "notes": ["The couplings are from the energies of collinear orders, with the relaxed crystal held. 18 runs were made, in cells of up to 20 atoms. The k-meshes have 24 to 75 points.", "The magnons are from linear spin-wave theory without anisotropy.", "The Curie–Weiss temperature is much rougher than an ordering temperature, and can have the wrong sign where couplings compete.", "A coupling's neighbours are the number of such pairs that an atom of its first site has, on average.", "With the same couplings, quantum spins S would have mean-field and Curie–Weiss temperatures (S + 1)/S times as large as these classical ones.", "With a U the couplings and magnons may still be too strong. Classical spins order too low, which can hide that in the temperature.", "The remaining notes are on the crystal's structure and ground state.", "In our tests on five chlorides and bromides, the gap in r²SCAN with a U was up to 1.5 eV too narrow. We have tested no fluoride, whose gap may be several eV too narrow.", "r²SCAN+U can choose the wrong magnetic order, or give one to a crystal that really has none."], "structure": {"cell": {"a": 5.083, "c": 4.082}, "sites": [["In", "1a", 0, 0, 0], ["V", "1d", 0.5, 0.5, 0.5], ["Cl", "2e", 0, 0.5, 0.5], ["F", "1c", 0.5, 0.5, 0]], "relaxed_in": "r²SCAN+U (U = 1 eV on V)", "starting_structure": "a calculated one from the Alexandria database"}, "values": {"neel_temperature_K": 100, "mean_field_temperature_K": 139, "curie_weiss_temperature_K": -143, "model_keeps_the_order": true, "magnon_bandwidth_meV": 24, "fastest_magnon_speed_km_per_s": 10, "mean_spins_with_what_they_induce_μB": {"V": 3.0}, "chief_couplings": [{"pair": "V–V", "distance_Å": 4.08, "neighbours": 2, "spins": "opposed", "J_meV": -7.2}, {"pair": "V–V", "distance_Å": 5.08, "neighbours": 4, "spins": "opposed", "J_meV": -5.52}, {"pair": "V–V", "distance_Å": 7.19, "neighbours": 4, "spins": "parallel", "J_meV": -0.11}, {"pair": "V–V", "distance_Å": 8.16, "neighbours": 2, "spins": "parallel", "J_meV": -0.02}]}, "ground_state": {"method": "r²SCAN+U", "program": "dft", "energy_above_hull_meV_per_atom": 66, "magnetic_order": "antiferromagnetic"}, "notes_on_the_results": {"notes": ["They are fitted to E = −Σ J e·e over pairs of unit vectors, so a positive J favours parallel spins. There are 6 couplings, out to 8.3 Å, which take in those of longer bonds. Of the couplings, 2 are too small to tell from none, and taken as none. The fit misses the energies by 0.01 meV per spin, where those energies span 36 meV per spin.", "All of one atom's couplings add up to: V +36.0 meV. In such a sum each counts as positive where it favours this order. In the model, parallel spins lie 36 meV per spin above this order, with the structure held.", "In the model this order is stable against every small turn, so no spiral, canting or other order lies lower."]}, "run_times": {"this_property": ["r²SCAN+U single point, 18 runs (spin-polarised): from 9 s (10 atoms, 48 k-points) to 40 s (20 atoms, 32 k-points) on 4 vCPUs (Intel Xeon), summing to 5.3 min.", "UppASD, classical Heisenberg Monte Carlo temperature scan with the model's ground state and spin waves (2 spins and 12 couplings per cell, supercells of some thousands of spins): 20 s on 16 vCPUs (AMD EPYC).", "Together these used 27 vCPU-minutes."]}}